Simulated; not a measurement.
{"fragment": "Ru(PF3)4", "formula": "RuP4F12", "covered_by": "I*, 4 in the cell, or 2.5 a nm²", "face": "Ru(0001)", "about": "Part of a network of reactions for the thermal atomic layer deposition of Ru on itself. The slab was cut from the crystal at rev-vdW-DF2's lattice (a = 2.711, c = 4.276 Å), and is 6.4 Å thick, with its lowest 50% of atoms held. In rev-vdW-DF2's tests of this slab with Cl, CO and an adatom, a finer k-mesh than the energies' moved an energy of adsorption by up to 0.01 eV (0.5%), a wider cell (where the site was the same) by 0.01 eV (0.6%), and more held layers by 0.07 eV (3.3%), where the percentages are of those energies' mean size.", "method": "Plane-wave PAW DFT in our DFT code. rev-vdW-DF2 made the structures and vibrations, from starts that learned potentials proposed, and r²SCAN+rVV10, optB88-vdW and RPBE are single points on those structures. optB88-vdW is close kin to rev-vdW-DF2, so their agreement shows little. RPBE has no dispersion, so it binds large fragments too weakly, to the slab and to each other. A star marks what is adsorbed. Energies are electronic, with no zero-point energy unless they say so. PET-MAD ran with D3 dispersion. The slab is Ru100, with its lowest 50 atoms held, in a cell of 1.59 nm² by 25 Å, with a dipole correction. Its k-mesh is 2×2 shifted for structures and 3×3 shifted for energies, which are extrapolated from a Gaussian smearing of 0.2 eV. Each energy had a search for lower electronic states. rev-vdW-DF2's also tested for a magnet, and the other methods have spin only where it found one. In a bond or a structure the slab's atoms are marked (s) and the layer's (l), and z is from the slab's highest atom under the layer alone. Atoms count as bonded within 1.22 times the sum of their covalent radii plus 0.1 Å, and hollows of different stacking aren't told apart. Wavenumbers are with the slab held still, so by the reduced mass the stretch of a bond to one of its atoms is too low, by up to about half where that atom is much the lighter. The layer is held still too, so the stretch of a heavy atom's bond to one of its light atoms can be several times too low. The layer's copies are spectators, and whatever the equation names is added to them. Every structure has that same count, which stay whole on the slab but are arranged anew, and its energy is taken against the layer alone, as its own search arranged it, which needn't be the lowest way. What is added can squeeze the spectators into the rest of a small cell, which can cost more than on a wide face at this coverage. Only a metal atom that is added, bare or in a complex, may bond to spectators, and not if one of its ligands is their like. Any other bond to one counts as another species, and so as another step. Whether such a layer would form, or last at a process's temperature, isn't tested here.", "the_layer_alone_in_rev-vdW-DF2": {"copies_by_their_bonds": {"I to 3 Ru": 4}}, "known_errors": ["Against 9 binding energies of H, O and small molecules on Ru, Rh and Ir, derived from measurements, the mean absolute error was 0.33 eV (29% of the mean size) in rev-vdW-DF2, 0.49 (43%) in r²SCAN+rVV10, 0.33 (29%) in optB88-vdW and 0.29 (25%) in RPBE. In rev-vdW-DF2, all of them were too strong. RPBE's error is mostly that of NH₃ and two alkanes, which it binds too weakly or not at all. In rev-vdW-DF2, 7 differences between them of over 0.2 eV (0.61 on average) were 25% off, and 100% had the right sign. So rev-vdW-DF2 missed our pass mark (0.2 eV and 25%, with differences under 50% off and 85% right in sign). Trends between faces are barely tested. No measured case had a halogen, a precursor or a large ligand, or was on Mo or a compound.", "In all 26 whole reactions that were checked against tabulated enthalpies (of metal halides, carbonyls and RuO₄), all four methods put the way from the gaseous precursor to the film too far uphill, by a mean 1.6 to 1.9 eV a molecule (47% to 57% of the mean size). Their spread doesn't show this error, and how it's shared among the steps is unknown.", "That check is of clean faces. Among spectators only two values were checked, water's binding among O on Ru and CO's barrier to burning among O on Rh (with 0.44 of a layer, against the measured 0.5), and the mean absolute error was 0.18 eV (20% of the mean size) in rev-vdW-DF2, 0.33 (37%) in r²SCAN+rVV10, 0.18 (21%) in optB88-vdW and 0.27 (30%) in RPBE. These are too few for a pass.", "A lower arrangement may exist. A fragment that is no step's reactant has seldom had such a start.", "Of 161 random states and tops on covered faces, a search twice as long from another seed found one lower by over 0.1 eV for 29 (18%), by 1.12 eV at most, and only a higher one for 25. It found one for 1 of the 2 that had none.", "In 14 random cases with no spin in the narrower cells, VASP's r²SCAN+rVV10 gave the saddles' heights over their two ends within 0.008 eV of this program's on average (1.0% of their mean size), and 0.04 eV at worst."], "search": "The learned potential PET-MAD relaxed 56 starts, and then 32 changes to the lowest. One more had DFT's state on the clean face, held while the spectators settled. Some were set aside, as it broke up (27 starts). Another learned potential relaxed the lowest again. DFT relaxed 5 of the proposed structures.", "reaction": "Ru(solid) + 12 HF(g) + 4 PH3(g) → Ru(PF3)4* + 12 H2(g)", "its_energy_eV": {"covered": {"rev-vdW-DF2": -9.62, "r²SCAN+rVV10": -11.27, "optB88-vdW": -10.32, "RPBE": -5.03, "range": "6.24 eV, 69% of their mean size (1.65 eV without RPBE)", "signs": "agree"}}, "in_rev-vdW-DF2": {"bonded": "Ru to 3 Ru; P to 1 Ru; F to 1 Ru", "bonds_to_the_slab_Å": {"Ru1–Ru(s)": [2.66, 2.76, 3.14], "P11–Ru(s)": [2.34], "F13–Ru(s)": [2.33]}, "own_bonds_Å": {"Ru1–P3": 2.23, "F2–P3": 1.58, "P3–F4": 1.59, "P3–F5": 1.58, "Ru1–P7": 2.24, "F6–P7": 1.61, "P7–F8": 1.61, "P7–F9": 1.61, "Ru1–P11": 2.42, "F10–P11": 1.64, "P11–F12": 1.64, "P11–F13": 1.69, "Ru1–P15": 2.23, "F14–P15": 1.58, "P15–F16": 1.58, "P15–F17": 1.58}, "bader_charge_e": -0.71, "bader_charges_e": {"Ru1": -0.05, "F2": -0.78, "P3": 2.37, "F4": -0.8, "F5": -0.8, "F6": -0.81, "P7": 2.19, "F8": -0.81, "F9": -0.79, "F10": -0.79, "P11": 1.94, "F12": -0.79, "F13": -0.78, "F14": -0.8, "P15": 2.38, "F16": -0.78, "F17": -0.8}, "work_function_eV": {"the_layer_alone": 4.54, "with_it": 4.99}, "wavenumbers_cm-1": "22 33 38 43 52 55 58 65 72 81 95 102 108 118 147 173 181 183 193 202 204 212 219 221 269 279 295 297 323 342 357 362 369 395 413 479 483 492 504 539 648 671 707 729 738 788 807 811 815 819 851", "to_the_nearest_spectators_Å": ["F8–I(l) 3.47", "F10–I(l) 3.48", "F14–I(l) 3.78"], "structure_Å": "Ru1 0.00 0.00 2.35; F2 -1.20 0.93 5.27; P3 -1.33 1.15 3.71; F4 -1.19 2.73 3.72; F5 -2.91 1.09 3.64; F6 3.16 1.32 2.51; P7 1.58 1.54 2.71; F8 1.54 3.14 2.51; F9 1.74 1.71 4.30; F10 -3.31 -1.31 2.36; P11 -1.71 -1.71 2.31; F12 -1.73 -1.91 3.93; F13 -1.95 -3.38 2.25; F14 2.71 -1.32 3.71; P15 1.13 -1.40 3.68; F16 0.90 -1.36 5.24; F17 1.00 -2.97 3.49; Ru(s) -1.00 -1.28 0.12; Ru(s) 0.42 1.13 -0.02; Ru(s) 1.74 -1.23 0.04; Ru(s) -2.27 -3.62 -0.04; I(l) 1.81 6.59 2.21; I(l) -6.40 0.28 2.22; I(l) 4.48 -4.31 2.22"}, "notes": ["So that value says nothing of the layer's effect, and isn't given."], "doubts": ["Some of these results are doubtful; see the notes after them."], "notes_on_the_results": {"doubts": ["In rev-vdW-DF2 4 of 5 starts of Ru(PF3)4* didn't stay as they were. The lowest of those became Ru(PF3)3* + PF3*, 1.22 eV below the given state, which may be short-lived."]}, "run_times": ["a search for a fragment's layers with the learned potential PET-MAD (116 atoms): 1,443 s on 16 vCPUs (AMD EPYC).", "anneals by molecular dynamics, and relaxations with a learned potential, and not DFT (104 atoms): 65 s on one shared H100.", "relaxations with a learned potential, and not DFT, 2 runs (104 to 121 atoms): 1 to 3 s each on one shared H100.", "rev-vdW-DF2 relaxation of a slab in our DFT code, 10 runs (104 to 121 atoms): 79 to 1,334 s each on 16 vCPUs (AMD EPYC, Intel Xeon).", "rev-vdW-DF2 single point on a slab in our DFT code, with a search for lower electronic states, 4 runs (104 to 121 atoms): 72 to 1,800 s each on 16 vCPUs (AMD EPYC, Intel Xeon).", "a search for a fragment's poses with the learned potential PET-MAD (117 atoms): 1,348 s on 16 vCPUs (AMD EPYC).", "a search for a fragment's poses among spectators with the learned potential PET-MAD (121 atoms): 502 s on 16 vCPUs (AMD EPYC).", "a search for spectators' places around a held fragment with the learned potential PET-MAD (121 atoms): 85 s on 16 vCPUs (Intel Xeon).", "r²SCAN+rVV10 single point on a slab in our DFT code, with a search for lower electronic states, 2 runs (104 to 121 atoms): 914 to 971 s each on 16 vCPUs (Intel Xeon).", "optB88-vdW single point on a slab in our DFT code, with a search for lower electronic states, 2 runs (104 to 121 atoms): 129 to 152 s each on 16 vCPUs (AMD EPYC).", "RPBE single point on a slab in our DFT code, with a search for lower electronic states, 2 runs (104 to 121 atoms): 166 to 167 s each on 16 vCPUs (Intel Xeon).", "rev-vdW-DF2 force constants of an adsorbate by finite differences in our DFT code, 3 runs (121 atoms): 1,233 to 1,541 s each on 16 vCPUs (AMD EPYC, Intel Xeon)."]}